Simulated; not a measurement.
{"step": "NH2N* → NH2* + N*", "face": "Rh(211)", "about": "Part of a network of reactions for the thermal atomic layer deposition of Rh on itself. The slab was cut from the crystal at rev-vdW-DF2's lattice (a = 3.811 Å), and is 8.4 Å thick, with its lowest 50% of atoms held. It has (111) terraces three atoms wide, between (100) steps. In rev-vdW-DF2's tests of this slab with Cl, CO and an adatom, a finer k-mesh than the energies' moved an energy of adsorption by up to 0.02 eV (1.3%), a wider cell (where the site was the same) by 0.006 eV (0.4%), and more held layers by 0.03 eV (1.7%), where the percentages are of those energies' mean size. The clean slab has no moment in rev-vdW-DF2, but r²SCAN+rVV10 has a magnetic state that is 2 meV an atom lower, which isn't used.", "method": "Plane-wave PAW DFT in our DFT code. rev-vdW-DF2 made the structures and vibrations, from starts that learned potentials proposed, and r²SCAN+rVV10, optB88-vdW and RPBE are single points on those structures. optB88-vdW is close kin to rev-vdW-DF2, so their agreement shows little, and RPBE has no dispersion, so it binds large fragments too weakly. A star marks what is adsorbed. Each fragment is alone in its cell on a clean face, where a film that grows is crowded and rough. Energies are electronic, with no zero-point energy unless they say so. The slab is Rh72, with its lowest 36 atoms held, in a cell of 1.07 nm² by 25 Å, with a dipole correction. Its k-mesh is 2×2 shifted for structures and 3×3 for energies, which are extrapolated from a Gaussian smearing of 0.2 eV. Each energy had a search for lower electronic states. rev-vdW-DF2's also tested for a magnet, and the other methods have spin only where it found one. Wavenumbers are with the slab held still, so by the reduced mass the stretch of a bond to one of its atoms is too low, by up to about half where that atom is much the lighter. Reactants and products are each at their lowest found, and apart, from runs that aren't among those timed here. Atoms count as bonded within 1.22 times the sum of their covalent radii plus 0.1 Å, and hollows of different stacking aren't told apart.", "search": "The learned potential PET-MAD began 18 scans and 40 guesses with the bonds half made, and refined the lowest, which it also tried at 24 other places. Another learned potential climbed from 32 copies of the lowest tops. DFT tried 3 of the lowest paths, and a lower one may exist. Moves between sites and conformers are taken to be faster than the step. One calculator jumped between all these structures, which is the likely cause of any warning on its trajectory's energy.", "known_errors": ["Against 15 barriers of small molecules on Ru, Rh, Ir and NiAl, derived from measurements (three are those of functionals that match molecular beams, one of them RPBE), the mean absolute error was 0.41 eV (46% of the mean size) in rev-vdW-DF2, 0.50 (55%) in r²SCAN+rVV10, 0.35 (39%) in optB88-vdW and 0.16 (18%) in RPBE. On average rev-vdW-DF2 put the 7 from the gas 0.56 eV (77%) too low, the 5 splittings on the surface 0.29 eV (31%) too low and the 3 recombinations 0.28 eV (22%) too high. In rev-vdW-DF2, 29 differences between them of over 0.2 eV (0.87 on average) were 58% off, and 86% had the right sign. So rev-vdW-DF2 missed our pass mark (0.2 eV and 25%, with differences under 50% off and 85% right in sign). RPBE met it. Trends between faces are barely tested. No measured case had a halogen, a precursor or a large ligand, or was on Mo or a silicide.", "A random 162 steps were searched again on PET-MAD alone, about three times as hard and from another seed. In rev-vdW-DF2 its top was over 0.1 eV lower (about 14% of a typical barrier) in 24, and that much higher in 11. Only 10 of the lower ones were converged saddles that lead to the products, and those were at most 0.5 eV lower.", "As a test of the program alone, VASP made r²SCAN+rVV10 single points on the same structures for 1099 steps of smaller fragments without spin. Its barriers differed from our DFT code's by a mean 0.004 eV (0.6% of their mean size), and by at most 0.03."], "outcome": "The top is a saddle that was converged on DFT's forces, with a negative curvature along its mode. DFT relaxations from its two sides gave the structures before and after it. Those could stop at 0.05 eV/Å, so either may be a shelf and no true minimum.", "top_above_the_reactants_eV": {"rev-vdW-DF2": 0.39, "r²SCAN+rVV10": 0.39, "optB88-vdW": 0.39, "RPBE": 0.61, "range": "0.22 eV, 49% of their mean size (0.00 eV without RPBE)"}, "reaction_energy_eV": {"rev-vdW-DF2": -1.66, "r²SCAN+rVV10": -1.87, "optB88-vdW": -1.65, "RPBE": -1.57, "range": "0.30 eV, 18% of their mean size (0.22 eV without RPBE)", "signs": "agree"}, "rates": {"about": "By transition-state theory, at kT/h over the highest in free energy of the top and the two sides, with no tunnelling, diffusion or count of equivalent paths. Where two fragments meet, a constant is per site, and is to be multiplied by both coverages. The adsorbate's atoms vibrate harmonically on a rigid slab, with imaginary modes and those under 50 cm⁻¹ raised to that, which understates the entropy of what is loosely bound.", "°C": [200, 300, 400], "forward": {"rev-vdW-DF2_zero_point_change_to_the_top_eV": -0.04, "rev-vdW-DF2_prefactor_over_the_top_at_300_°C_per_s": "1.2e+12", "log10_rate_constant_per_s": {"rev-vdW-DF2": [8.3, 9.0, 9.4], "r²SCAN+rVV10": [8.3, 9.0, 9.4], "optB88-vdW": [8.3, 9.0, 9.4], "RPBE": [6.0, 7.1, 7.8], "range": [2.3, 1.9, 1.6], "range_without_RPBE": [0.0, 0.0, 0.0]}}, "backward": {"rev-vdW-DF2_zero_point_change_to_the_top_eV": -0.02, "rev-vdW-DF2_prefactor_over_the_top_at_300_°C_per_s": "5.9e+12", "log10_rate_constant_per_s": {"rev-vdW-DF2": [-8.9, -5.1, -2.4], "r²SCAN+rVV10": [-11.1, -6.9, -4.0], "optB88-vdW": [-8.8, -5.0, -2.3], "RPBE": [-10.2, -6.1, -3.3], "range": [2.3, 1.9, 1.7], "range_without_RPBE": [2.3, 1.9, 1.7]}}}, "in_rev-vdW-DF2": {"apart": {"NH2N*": "N to 2 Rh", "NH2*": "N to 2 Rh", "N*": "N to 3 Rh"}, "along_the_path": {"before": {"eV_against_the_top_on_the_structures_mesh": -0.2, "parting_N1–N2_Å": 1.44, "bonded": "N to 3 Rh; N to 1 Rh"}, "top": {"eV_against_the_top_on_the_structures_mesh": 0.0, "parting_N1–N2_Å": 1.8, "bonded": "N to 3 Rh; N to 1 Rh"}, "after": {"eV_against_the_top_on_the_structures_mesh": -0.75, "parting_N1–N2_Å": 3.24, "bonded": "N to 3 Rh; N to 1 Rh"}}, "at_the_top": {"bonds_to_the_slab_Å": {"N1–Rh(s)": [1.94, 1.98, 1.98], "N2–Rh(s)": [2.06]}, "own_bonds_Å": {"N1–N2": 1.8, "N2–H3": 1.03, "N2–H4": 1.03}, "bader_charge_e": -0.57, "bader_charges_e": {"N1": -0.59, "N2": -0.76, "H3": 0.39, "H4": 0.39}, "work_function_eV": {"clean": 5.15, "with_it": 4.69}, "d_band_centre_of_the_bonded_atoms_when_clean_eV": -1.8, "largest_move_of_a_slab_atom_Å": 0.19, "wavenumbers_cm-1": "382i 133 363 406 411 489 577 845 868 1438 3321 3439", "structure_Å": "N1 0.00 0.00 0.19; N2 -0.90 -1.10 1.30; H3 -0.13 -1.49 1.85; H4 -1.43 -0.42 1.85; Rh(s) -0.65 -0.80 -1.45; Rh(s) -0.32 1.78 -0.60; Rh(s) 1.81 0.04 -0.60; Rh(s) -1.96 -2.40 0.10"}}, "run_times": ["a search for a fragment's poses with the learned potential PET-MAD (76 atoms): 179 s on 16 vCPUs (AMD EPYC).", "a search for a step's saddles with the learned potential PET-MAD (76 atoms): 1,372 s on 16 vCPUs (Intel Xeon).", "rev-vdW-DF2 search for a saddle and its ends in our DFT code, with the learned potential PET-MAD choosing the steps (76 atoms): 730 s on 16 vCPUs (AMD EPYC).", "rev-vdW-DF2 relaxation of a slab in our DFT code (72 atoms): 34 s on 16 vCPUs (AMD EPYC).", "rev-vdW-DF2 single point on a slab in our DFT code, with a search for lower electronic states, 3 runs (72 to 76 atoms): 25 to 913 s each on 16 vCPUs (AMD EPYC, Intel Xeon).", "r²SCAN+rVV10 single point on a slab in our DFT code, with a search for lower electronic states, 2 runs (72 to 76 atoms): 122 to 154 s each on 16 vCPUs (AMD EPYC).", "optB88-vdW single point on a slab in our DFT code, with a search for lower electronic states, 2 runs (72 to 76 atoms): 38 to 50 s each on 16 vCPUs (AMD EPYC).", "RPBE single point on a slab in our DFT code, with a search for lower electronic states, 2 runs (72 to 76 atoms): 29 to 39 s each on 16 vCPUs (AMD EPYC).", "searches for saddles and their ends with a learned potential, and not DFT (76 atoms): 27 s on one shared H100.", "rev-vdW-DF2 force constants of an adsorbate by finite differences in our DFT code (76 atoms): 323 s on 16 vCPUs (AMD EPYC)."]}